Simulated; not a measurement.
{"formula": "Ag2Ga2GeO6", "space_group": "C2/m", "property": "Seebeck coefficient against doping and temperature", "of": {"carriers": "electrons"}, "method": {"name": "Boltzmann equation at a constant relaxation time, on r²SCAN's bands with spin–orbit coupling", "program": "The DFT code and BoltzTraP2 26.3.1", "known_error": "In our only tests with gaps over 1 eV in r²SCAN, on three oxides and TiCoSb, whose gaps reach 2.2 eV, it fell short of all 14 measured coefficients, typically by a third."}, "notes": ["BoltzTraP2 interpolated the bands from 261 k-points that symmetry leaves distinct, and misses further points near the edges by about 1 meV.", "Each mass is that of one parabolic band with as many electrons and the same conductivity or Seebeck coefficient.", "The values without an axis are for grains of all orientations side by side. In so low a symmetry the axes are the conductivity's principal ones, which are found anew at each doping and temperature.", "While one sign of carrier conducts, the coefficient depends on how the relaxation time changes with energy, and not on its length. The second set of values has scattering in proportion to the density of states, which in doped crystals missed measurements by more, nearly always falling short, and sometimes had the wrong sign.", "The highest power factor is sought among the dopings of 10¹⁷ to 10²¹ per cm³ that give the coefficient the carriers' own sign, and leave the Fermi level within 0.5 eV of the gap.", "Doping only moves the Fermi level in the static crystal's bands, which is crude at 10²¹ per cm³. Phonon drag and polarons are left out, and whether the crystal can be so doped or so heated isn't calculated.", "The remaining notes are on the crystal's structure and ground state.", "r²SCAN puts Cu's and Ag's filled d levels too high, so such a compound's gap is typically 0.8 to 1.5 eV too narrow, and can close."], "caution": "Some of these results are doubtful; see the notes after them.", "structure": {"cell": {"a": 5.076, "b": 8.806, "c": 6.344, "beta": 101.43}, "sites": [["Ag", "4g", 0, 0.1659, 0], ["Ga", "4h", 0, 0.3377, 0.5], ["Ge", "2c", 0, 0, 0.5], ["O", "4i", 0.3538, 0, 0.6552], ["O", "8j", 0.1175, 0.1634, 0.3379]], "relaxed_in": "r²SCAN", "starting_structure": "a calculated one from the Alexandria database"}, "values": {"net_doping_per_cm3": [1e+18, 1e+19, 1e+20, 1e+21], "seebeck_coefficient_microvolt_per_K": {"300 K": [-380, -192, -58, null], "600 K": [-471, -277, -109, null], "900 K": [-525, -329, -150, null]}, "seebeck_coefficient_with_scattering_by_density_of_states_microvolt_per_K": {"300 K": [-330, -150, -35, null], "600 K": [-421, -228, -72, null], "900 K": [-473, -278, -105, null]}, "seebeck_coefficient_by_axis_microvolt_per_K": {"best conducting": {"300 K": [-381, -193, -60, null], "600 K": [-473, -279, -112, null], "900 K": [-528, -332, -153, null]}, "second": {"300 K": [-380, -191, -57, null], "600 K": [-470, -275, -107, null], "900 K": [-523, -327, -147, null]}, "third": {"300 K": [-380, -191, -58, null], "600 K": [-470, -275, -108, null], "900 K": [-523, -327, -147, null]}}, "conductivity_over_relaxation_time_1e18_per_ohm_m_s": {"300 K": [0.068, 0.67, 6.3, null], "600 K": [0.065, 0.65, 6.2, null], "900 K": [0.063, 0.63, 6.0, null]}, "conductivity_over_relaxation_time_by_axis_1e18_per_ohm_m_s": {"best conducting": {"300 K": [0.087, 0.87, 8.3, null], "600 K": [0.085, 0.85, 8.2, null], "900 K": [0.083, 0.83, 8.1, null]}, "second": {"300 K": [0.059, 0.58, 5.4, null], "600 K": [0.056, 0.56, 5.3, null], "900 K": [0.054, 0.54, 5.1, null]}, "third": {"300 K": [0.057, 0.57, 5.2, null], "600 K": [0.055, 0.54, 5.1, null], "900 K": [0.052, 0.52, 5.0, null]}}, "undoped_seebeck_coefficient_microvolt_per_K": {"900 K": -543}, "undoped_seebeck_coefficient_with_scattering_by_density_of_states_microvolt_per_K": {"900 K": -799}, "undoped_seebeck_coefficient_by_axis_microvolt_per_K": {"best conducting": {"900 K": -713}, "second": {"900 K": -446}, "third": {"900 K": -414}}, "undoped_conductivity_over_relaxation_time_1e18_per_ohm_m_s": {"900 K": 0.0013}, "undoped_conductivity_over_relaxation_time_by_axis_1e18_per_ohm_m_s": {"best conducting": {"900 K": 0.0016}, "second": {"900 K": 0.0012}, "third": {"900 K": 0.0012}}, "undoped_carriers_of_each_sign_per_cm3": {"900 K": 1.7e+16}, "fermi_level_above_the_conduction_band_bottom_eV": {"300 K": [-0.05, 0.02, 0.18, null], "600 K": [-0.15, -0.03, 0.17, null], "900 K": [-0.28, -0.09, 0.14, null]}, "conductivity_mass_in_electron_masses": {"300 K": [0.42, 0.42, 0.45, null], "600 K": [0.43, 0.43, 0.45, null], "900 K": [0.45, 0.45, 0.47, null]}, "seebeck_mass_in_electron_masses": {"300 K": [0.41, 0.42, 0.43, null], "600 K": [0.42, 0.42, 0.43, null], "900 K": [0.43, 0.43, 0.44, null]}, "highest_power_factor_over_relaxation_time_1e10_W_per_m_K2_s": {"300 K": 2.7, "600 K": 7.5, "900 K": 14}, "doping_at_that_power_factor_per_cm3": {"300 K": 2e+19, "600 K": 7e+19, "900 K": 1e+20}, "seebeck_coefficient_at_that_power_factor_microvolt_per_K": {"300 K": -130, "600 K": -132, "900 K": -132}, "gap_of_these_bands_eV": 1.42}, "ground_state": {"method": "r²SCAN", "program": "dft", "energy_above_hull_meV_per_atom": 53, "magnetic_order": "none"}, "notes_on_the_results": {"notes": ["The bands have a gap of 1.42 eV, against a gap of 1.43 eV without spin–orbit coupling.", "Within 0.3 eV of their bottom, the conduction bands have minima at Γ (one valley).", "The undoped values hang on the gap, and the coefficient above all on the assumption that electrons and holes have the same relaxation time. At 900 K they hold only for a perfect crystal, since a real one's defects can outnumber so few carriers. At 900 K the coefficient can be tens of μV/K off, since the sums count no state over 18 kT from the Fermi level. At 300 and 600 K the gap is too wide for the sums to give them.", "A null Seebeck coefficient at one doping is where the Fermi level would lie over 0.5 eV beyond the gap, which wasn't calculated."]}, "run_times": {"this_property": ["r²SCAN+SOC single point with band energies, 3 runs (11 atoms, 80 k-points): from 10 s (bands at 90 k-points) to 15 s (bands at 161 k-points) on 16 vCPUs (AMD EPYC), summing to 35 s.", "BoltzTraP2, band interpolation and Boltzmann transport (11 atoms, 3 bands, 261 irreducible k-points): 6 s on 4 vCPUs (AMD EPYC).", "BoltzTraP2, band interpolation and search for valleys (11 atoms, 3 bands, 261 irreducible k-points): 4 s on 4 vCPUs (AMD EPYC).", "Together these used 10 vCPU-minutes."]}}